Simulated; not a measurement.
{"formula": "Y2MnCoSi2C", "space_group": "Cm", "property": "surface energy and work function", "of": {"face": "(0 0 1)", "terminations": ["YSi, with Co at 1.07 Å beneath it as cut", "YSi, with Mn at 1.10 Å beneath it as cut"]}, "method": {"name": "r²SCAN on a slab", "program": "dft", "known_error": "In our r²SCAN tests on four faces of Fe and Ni, work functions were 0.25 to 1.0 eV too low, and Fe's mean surface energy matched measurement; other magnets' are untested."}, "notes": ["The slab was started in the crystal's magnetic order, and no other was tried at the face.", "The surface stress is rough: in our test on one face of a metal, it went from 0.8 to 1.9 N/m with the mesh and the thickness.", "The moments are sizes, for each element's outermost atoms, however deep those lie. Each is within a sphere whose radius is about 0.4 of its atom's shortest bond, so a change in that bond at the face changes the value by that alone.", "The slab's two sides differ, so its energy and stress are their means, and any pair of numbers is in the order of the terminations.", "The slab is bare and stoichiometric. A learned potential (PET-OMat) chose its cut and starting positions, from which r²SCAN relaxed it, with its middle held. A reconstruction may have been missed, and no other thickness was tried.", "The remaining notes are on the crystal's structure and ground state.", "r²SCAN puts the magnetic metals Cr, Fe and Co too low in energy beside many of their compounds, so one that has been made can seem unstable, most of all where that element is among its competing phases.", "r²SCAN can give a metal moments that are too large, or that the real one lacks, and can choose the wrong order."], "structure": {"cell": {"a": 10.651, "b": 3.894, "c": 6.822, "beta": 129.11}, "sites": [["Y", "2a", 0, 0, 0], ["Y", "2a", 0.1281, 0, 0.5897], ["Mn", "2a", 0.3651, 0, 0.2028], ["Co", "2a", 0.7659, 0, 0.3865], ["Si", "2a", 0.4076, 0, 0.5892], ["Si", "2a", 0.7091, 0, -0.0087], ["C", "2a", 0.5658, 0, 0.2949]], "relaxed_in": "r²SCAN", "starting_structure": "a calculated one from the Open Quantum Materials Database", "slab": {"atoms": 28, "thickness_A": 10.6, "surface_cell": {"a": 3.89, "b": 10.65, "gamma": 90.0}}}, "values": {"mean_surface_energy_J_per_m2": 1.32, "work_function_eV": [3.16, 3.2], "mean_tensile_surface_stress_averaged_over_directions_N_per_m": 1.6, "outer_atoms_move_out_from_slab_middle_A": [{"Y": -0.02, "Si": -0.06}, {"Si": -0.06, "Y": -0.05}], "moment_within_spheres_of_topmost_atoms_μB": [{"Co": 0.22, "Mn": 1.81}, {"Co": 0.6, "Mn": 1.62}], "their_moment_within_spheres_in_the_crystal_μB": [{"Co": 0.58, "Mn": 1.94}, {"Co": 0.58, "Mn": 1.94}]}, "ground_state": {"method": "r²SCAN", "program": "dft", "energy_above_hull_meV_per_atom": 5, "magnetic_order": "antiferromagnetic"}, "notes_on_the_results": {"notes": ["The cut breaks 19.3 Y–Si (3.01 to 3.02 Å), 9.6 Y–Y (3.65 Å), 4.8 Si–Si (2.59 Å), 4.8 Y–Co (3.25 Å) and 4.8 Y–Mn (3.25 Å) bonds per nm², for the two new faces together."]}, "run_times": {"this_property": ["The learned potential PET-OMat, first guess at the structure, which DFT may not use (14 atoms): 14 s on 4 vCPUs (Intel Xeon).", "The learned potential PET-OMat, screening and relaxations of candidate slabs, 3 runs (at most 96 atoms): from 30 s (1 face) to 5.6 min (14 faces) on 16 vCPUs (AMD EPYC), summing to 7.9 min.", "r²SCAN relaxation in a fixed cell, 5 runs (spin-polarised, cell with vacuum): from 85 s (14 atoms, 100 k-points, 6 steps) to 7.9 min (42 atoms, 30 k-points, 7 steps) on 16 vCPUs (Intel Xeon), summing to 17 min.", "r²SCAN single point, 8 runs (spin-polarised): from 79 s (14 atoms, 196 k-points, cell with vacuum) to 6.7 min (42 atoms, 56 k-points, cell with vacuum) on 16 vCPUs (Intel Xeon), summing to 26 min.", "Together these used 14 vCPU-hours.", "These runs were for 5 cuts of its faces together."]}}